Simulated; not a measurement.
{"material": "Sb(0001) on W-ended WC(0001) (tungsten carbide structure)", "family": "metal films on conducting carbides and nitrides", "design": {"metal": "Sb(0001)", "substrate": "WC(0001):W"}, "interface": "Sb(0001) on W-ended WC(0001) (tungsten carbide structure)", "metal_structure": "α-arsenic", "model": "A clean film on a clean face, at 0 K. It is strained to a common cell with at least six of its atoms to a layer, and never to a smaller one or a multiple of that, even where the two lattices match, so it usually meets the face at many different sites. The work of adhesion is the work to part them, or twice the metal's surface energy if that is less. The contact angle follows from it by the Young–Dupré equation.", "method": "r²SCAN+rVV10 with PAW at 450 eV, in the DFT code. The learned potential PET-MAD searched for the face's reconstruction and the film's placing, and DFT relaxed the lowest that it found, with the ceramic's lower half held and the film's outer layers rigid. There is no dipole correction. Each material's crystal and surface energy, and an insulator's band edges, were calculated once beforehand, and aren't among this design's timed runs.", "check_against_measurements": {"summary": "The work of adhesion was compared with published wetting, mostly read at second hand (Samsonov 1980, Xiao 1996, Nicholas 1998, Frage 2002, and others). Nearly all is of liquid drops, whose works were divided by 0.78, the median ratio of the liquids' measured tensions to the calculated surface energies. Only six pairs on these crystals were scored, too few for a verdict. Changes between Ag, Cu, Co and Ni on TiN were 0.89 J/m² off, against 1.68 for predicting none. The one change of substrate was 2.7 J/m² off, against a single doubtful angle for Co on ZrN, so the least change is supported only for a change of metal. On TiN and TiC, Ag, Cu, Co and Sn came out 0.5 to 1.2 J/m² too high. Pairs that reacted in the laboratory or were disputed were left out, though some are allowed here, such as Co on TiC. The angle was not scored, and the height is unchecked. Those six are all on the rock salt structure. Two that were found later, Cu on Mo₂C and Ag on Ti₂SnC, were missed by 0.1 and 0.2 J/m². The second was calculated to wet fully, so its value is just twice silver's surface energy. The other structures are unchecked, as are films of Sb, Bi and compounds.", "properties": {"work of adhesion": {"bar": "missed, with an error in a change of 1.30 J/m² where at most 0.45 was allowed, on 4 independent changes where 8 were needed", "least_change_taken_as_resolved": "1.5 J/m²"}}}, "work_of_adhesion_J_per_m2": 0.6, "work_to_part_J_per_m2": 1.7, "work_to_part_before_sides_relax_J_per_m2": 1.87, "work_to_part_by_PET_MAD_J_per_m2": 1.68, "given_back_as_sides_relax_J_per_m2": {"film": 0.15, "ceramic": 0.03}, "contact_angle_degrees": 0, "metal_surface_energy_J_per_m2": 0.3, "ceramic_surface_energy_mean_of_both_faces_J_per_m2": 5.39, "first_layer_above_highest_ceramic_atom_angstrom": 2.42, "first_layer_to_nearest_ceramic_atom": {"Sb–W": {"least_angstrom": 2.65, "mean_angstrom": 2.69, "film_atoms": 7, "film_atoms_near_the_least": 7, "near_means_within_angstrom": 0.35}, "Sb–C": {"least_angstrom": 3.73, "mean_angstrom": 3.94, "film_atoms": 7, "film_atoms_near_the_least": 5, "near_means_within_angstrom": 0.35}}, "in_the_top_angstrom_of_a_cell_of_the_bare_face": "1 W", "area_angstrom2": 117.1, "film_principal_strains": [0.0154, 0.0154], "angle_as_laid_between_film_shortest_in_plane_bond_and_face_shortest_repeat_degrees": 19.1, "k_mesh": [3, 3, 1], "crystals": ["Sb is indexed in R-3m, with a = 4.328 Å, c = 11.344 Å, as DFT relaxed it. It started from the Crystallography Open Database's entry 9009655, which PET-MAD relaxed first."], "structure_relaxed_by_PET_MAD": {"cell_angstrom": [[11.627, 0.0, 0.0], [5.813, 10.069, 0.0], [0.0, 0.0, 29.218]], "elements": ["W", "W", "W", "W", "W", "W", "W", "W", "W", "W", "W", "W", "W", "W", "W", "W", "C", "C", "C", "C", "C", "C", "C", "C", "C", "C", "C", "C", "C", "C", "C", "C", "W", "W", "W", "W", "W", "W", "W", "W", "W", "W", "W", "W", "W", "W", "W", "W", "C", "C", "C", "C", "C", "C", "C", "C", "C", "C", "C", "C", "C", "C", "C", "C", "W", "W", "W", "W", "W", "W", "W", "W", "W", "W", "W", "W", "W", "W", "W", "W", "C", "C", "C", "C", "C", "C", "C", "C", "C", "C", "C", "C", "C", "C", "C", "C", "Sb", "Sb", "Sb", "Sb", "Sb", "Sb", "Sb", "Sb", "Sb", "Sb", "Sb", "Sb", "Sb", "Sb", "Sb", "Sb", "Sb", "Sb", "Sb", "Sb", "Sb", "Sb", "Sb", "Sb", "Sb", "Sb", "Sb", "Sb", "Sb", "Sb", "Sb", "Sb", "Sb", "Sb", "Sb", "Sb", "Sb", "Sb", "Sb", "Sb", "Sb", "Sb"], "positions_angstrom": [[11.603, -0.014, 12.271], [13.085, 2.521, 12.293], [14.541, 5.025, 12.31], [15.991, 7.577, 12.266], [2.912, 0.006, 12.309], [4.362, 2.515, 12.274], [5.818, 5.031, 12.295], [7.266, 7.55, 12.31], [5.81, -0.005, 12.297], [7.262, 2.515, 12.312], [8.725, 5.072, 12.258], [10.209, 7.526, 12.26], [8.748, -0.017, 12.267], [10.179, 2.513, 12.311], [11.592, 5.014, 12.262], [13.084, 7.555, 12.309], [5.822, 8.383, 10.901], [1.454, 0.843, 10.923], [2.908, 3.365, 10.905], [4.364, 5.868, 10.922], [8.719, 8.396, 10.93], [4.352, 0.835, 10.904], [5.822, 3.352, 10.906], [7.253, 5.884, 10.907], [11.642, 8.397, 10.906], [7.262, 0.837, 10.924], [8.715, 3.351, 10.93], [10.173, 5.873, 10.873], [14.525, 8.387, 10.899], [10.175, 0.848, 10.901], [11.624, 3.338, 10.906], [13.086, 5.871, 10.93], [0.004, 0.002, 9.465], [1.454, 2.517, 9.468], [2.906, 5.035, 9.472], [4.36, 7.548, 9.464], [2.906, -0.0, 9.472], [4.36, 2.517, 9.465], [5.813, 5.034, 9.468], [7.267, 7.555, 9.472], [5.813, 0.002, 9.468], [7.267, 2.517, 9.473], [8.716, 5.033, 9.462], [10.174, 7.556, 9.462], [8.716, 0.003, 9.465], [10.171, 2.516, 9.472], [11.63, 5.032, 9.463], [13.083, 7.55, 9.471], [5.813, 8.391, 8.089], [1.453, 0.839, 8.089], [2.907, 3.356, 8.089], [4.36, 5.874, 8.089], [8.72, 8.391, 8.089], [4.36, 0.839, 8.089], [5.813, 3.356, 8.089], [7.267, 5.874, 8.089], [11.627, 8.391, 8.089], [7.267, 0.839, 8.089], [8.72, 3.356, 8.089], [10.173, 5.874, 8.089], [14.534, 8.391, 8.089], [10.173, 0.839, 8.089], [11.627, 3.356, 8.089], [13.08, 5.874, 8.089], [11.624, 0.001, 6.59], [13.077, 2.518, 6.59], [14.53, 5.036, 6.59], [15.984, 7.553, 6.59], [2.904, 0.001, 6.59], [4.357, 2.518, 6.59], [5.81, 5.036, 6.59], [7.264, 7.553, 6.59], [5.81, 0.001, 6.59], [7.264, 2.518, 6.59], [8.717, 5.036, 6.59], [10.17, 7.553, 6.59], [8.717, 0.001, 6.59], [10.17, 2.518, 6.59], [11.624, 5.036, 6.59], [13.077, 7.553, 6.59], [5.807, 8.392, 5.5], [1.447, 0.84, 5.5], [2.9, 3.357, 5.5], [4.353, 5.874, 5.5], [8.714, 8.392, 5.5], [4.353, 0.84, 5.5], [5.807, 3.357, 5.5], [7.26, 5.874, 5.5], [11.62, 8.392, 5.5], [7.26, 0.84, 5.5], [8.714, 3.357, 5.5], [10.167, 5.874, 5.5], [14.527, 8.392, 5.5], [10.167, 0.84, 5.5], [11.62, 3.357, 5.5], [13.074, 5.874, 5.5], [20.229, 3.809, 14.636], [12.761, 5.599, 14.625], [16.874, 6.633, 14.673], [24.896, 9.823, 14.665], [20.817, 8.314, 14.634], [17.845, 11.318, 14.666], [15.99, 2.557, 14.943], [19.288, 6.454, 16.302], [23.554, 7.832, 16.328], [16.016, 9.249, 16.316], [18.484, 2.126, 16.325], [20.211, 10.668, 16.331], [10.974, 3.424, 16.309], [15.1, 4.917, 16.317], [9.351, 1.59, 18.426], [13.503, 3.029, 18.426], [17.656, 4.467, 18.426], [14.334, 7.344, 18.426], [21.808, 5.906, 18.426], [18.486, 8.782, 18.426], [22.639, 10.221, 18.426], [20.147, 3.988, 19.936], [12.673, 5.426, 19.936], [16.825, 6.865, 19.936], [25.13, 9.741, 19.936], [20.978, 8.303, 19.936], [17.656, 11.18, 19.936], [15.995, 2.549, 19.936], [19.317, 6.385, 22.207], [23.469, 7.824, 22.207], [15.995, 9.262, 22.207], [18.486, 2.07, 22.207], [20.147, 10.7, 22.207], [11.012, 3.508, 22.207], [15.164, 4.947, 22.207], [9.351, 1.59, 23.718], [13.503, 3.029, 23.718], [17.656, 4.467, 23.718], [14.334, 7.344, 23.718], [21.808, 5.906, 23.718], [18.486, 8.782, 23.718], [22.639, 10.221, 23.718]]}, "structure_relaxed_by_DFT": {"cell_angstrom": [[11.627, 0.0, 0.0], [5.813, 10.069, 0.0], [0.0, 0.0, 29.218]], "elements": ["W", "W", "W", "W", "W", "W", "W", "W", "W", "W", "W", "W", "W", "W", "W", "W", "C", "C", "C", "C", "C", "C", "C", "C", "C", "C", "C", "C", "C", "C", "C", "C", "W", "W", "W", "W", "W", "W", "W", "W", "W", "W", "W", "W", "W", "W", "W", "W", "C", "C", "C", "C", "C", "C", "C", "C", "C", "C", "C", "C", "C", "C", "C", "C", "W", "W", "W", "W", "W", "W", "W", "W", "W", "W", "W", "W", "W", "W", "W", "W", "C", "C", "C", "C", "C", "C", "C", "C", "C", "C", "C", "C", "C", "C", "C", "C", "Sb", "Sb", "Sb", "Sb", "Sb", "Sb", "Sb", "Sb", "Sb", "Sb", "Sb", "Sb", "Sb", "Sb", "Sb", "Sb", "Sb", "Sb", "Sb", "Sb", "Sb", "Sb", "Sb", "Sb", "Sb", "Sb", "Sb", "Sb", "Sb", "Sb", "Sb", "Sb", "Sb", "Sb", "Sb", "Sb", "Sb", "Sb", "Sb", "Sb", "Sb", "Sb"], "positions_angstrom": [[11.628, -0.018, 12.269], [13.081, 2.536, 12.272], [14.556, 5.021, 12.298], [15.987, 7.534, 12.269], [2.914, 0.016, 12.301], [4.361, 2.516, 12.249], [5.827, 5.025, 12.258], [7.247, 7.552, 12.304], [5.783, -0.017, 12.277], [7.266, 2.516, 12.312], [8.728, 5.066, 12.254], [10.208, 7.512, 12.257], [8.758, -0.006, 12.273], [10.18, 2.496, 12.291], [11.579, 5.017, 12.262], [13.096, 7.572, 12.297], [5.819, 8.376, 10.915], [1.455, 0.85, 10.935], [2.899, 3.364, 10.913], [4.367, 5.858, 10.92], [8.718, 8.39, 10.948], [4.351, 0.831, 10.91], [5.83, 3.356, 10.918], [7.26, 5.879, 10.914], [11.639, 8.391, 10.917], [7.263, 0.831, 10.946], [8.719, 3.347, 10.941], [10.174, 5.87, 10.877], [14.528, 8.387, 10.916], [10.187, 0.845, 10.912], [11.625, 3.342, 10.917], [13.084, 5.873, 10.952], [0.002, -0.001, 9.462], [1.453, 2.516, 9.465], [2.906, 5.034, 9.47], [4.361, 7.549, 9.459], [2.905, -0.001, 9.472], [4.36, 2.517, 9.455], [5.814, 5.032, 9.461], [7.268, 7.552, 9.47], [5.815, 0.0, 9.466], [7.268, 2.513, 9.474], [8.718, 5.033, 9.455], [10.174, 7.553, 9.458], [8.72, -0.001, 9.464], [10.172, 2.516, 9.468], [11.628, 5.032, 9.459], [13.082, 7.549, 9.471], [5.813, 8.391, 8.089], [1.453, 0.839, 8.089], [2.907, 3.356, 8.089], [4.36, 5.874, 8.089], [8.72, 8.391, 8.089], [4.36, 0.839, 8.089], [5.813, 3.356, 8.089], [7.267, 5.874, 8.089], [11.627, 8.391, 8.089], [7.267, 0.839, 8.089], [8.72, 3.356, 8.089], [10.173, 5.874, 8.089], [14.534, 8.391, 8.089], [10.173, 0.839, 8.089], [11.627, 3.356, 8.089], [13.08, 5.874, 8.089], [11.624, 0.001, 6.59], [13.077, 2.518, 6.59], [14.53, 5.036, 6.59], [15.984, 7.553, 6.59], [2.904, 0.001, 6.59], [4.357, 2.518, 6.59], [5.81, 5.036, 6.59], [7.264, 7.553, 6.59], [5.81, 0.001, 6.59], [7.264, 2.518, 6.59], [8.717, 5.036, 6.59], [10.17, 7.553, 6.59], [8.717, 0.001, 6.59], [10.17, 2.518, 6.59], [11.624, 5.036, 6.59], [13.077, 7.553, 6.59], [5.807, 8.392, 5.5], [1.447, 0.84, 5.5], [2.9, 3.357, 5.5], [4.353, 5.874, 5.5], [8.714, 8.392, 5.5], [4.353, 0.84, 5.5], [5.807, 3.357, 5.5], [7.26, 5.874, 5.5], [11.62, 8.392, 5.5], [7.26, 0.84, 5.5], [8.714, 3.357, 5.5], [10.167, 5.874, 5.5], [14.527, 8.392, 5.5], [10.167, 0.84, 5.5], [11.62, 3.357, 5.5], [13.074, 5.874, 5.5], [20.17, 4.008, 14.705], [12.713, 5.535, 14.652], [16.72, 7.013, 14.811], [24.905, 9.919, 14.643], [20.938, 8.3, 14.671], [17.744, 11.195, 14.714], [15.987, 2.607, 14.897], [19.182, 6.564, 16.262], [23.648, 7.861, 16.309], [16.017, 9.331, 16.55], [18.484, 2.207, 16.266], [20.207, 10.684, 16.249], [10.926, 3.377, 16.282], [15.132, 4.989, 16.248], [9.337, 1.636, 18.406], [13.489, 3.074, 18.406], [17.642, 4.513, 18.406], [14.32, 7.39, 18.406], [21.794, 5.951, 18.406], [18.472, 8.828, 18.406], [22.625, 10.266, 18.406], [20.133, 4.033, 19.916], [12.659, 5.472, 19.916], [16.811, 6.91, 19.916], [25.116, 9.787, 19.916], [20.964, 8.349, 19.916], [17.642, 11.226, 19.916], [15.981, 2.595, 19.916], [19.303, 6.431, 22.187], [23.455, 7.869, 22.187], [15.981, 9.308, 22.187], [18.472, 2.115, 22.187], [20.133, 10.746, 22.187], [10.998, 3.554, 22.187], [15.15, 4.992, 22.187], [9.337, 1.636, 23.697], [13.489, 3.074, 23.697], [17.642, 4.513, 23.697], [14.32, 7.39, 23.697], [21.794, 5.951, 23.697], [18.472, 8.828, 23.697], [22.625, 10.266, 23.697]]}, "work_of_adhesion_is_capped": "The calculated work to part is larger than the metal's own work of cohesion, so the work of adhesion is the latter. The work to part is the interface's, and a margin of under about 0.1 J/m² doesn't settle which would break first.", "run_times": ["search of a film's placings with PET-MAD (138 atoms): 79 s on 16 vCPUs (AMD EPYC).", "r²SCAN+rVV10 relaxation of a slab, 5 runs (42 to 138 atoms): 65 to 710 s each on 16 vCPUs (AMD EPYC, Intel Xeon)."]}